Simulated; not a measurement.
{"formula": "Sr3Co2RuO9", "space_group": "P1", "property": "electric field gradients and quadrupole couplings", "method": {"name": "r²SCAN+U (U = 2.3 eV on Co)", "program": "dft", "known_error": "In our tests on 74 crystals, none a known magnet or with a U, 83 quadrupole couplings lay typically 10% from the measured ones, but small ones can be far off, and in four salts with nearly degenerate d orbitals Fe's Mössbauer splittings were mostly 1.6 to 3 times too large."}, "notes": ["The gradients are for atoms at rest. Vzz is the tensor's principal value of largest size. A coupling is the size of eQVzz/h, for the isotope's tabulated quadrupole moment Q (Stone, IAEA, INDC(NDS)-0833, 2021). A site's number counts its element's sites in the structure's order.", "The gradients are those of the magnetic state, whose order, uneven filling of the orbitals or slight distortion can give a site a gradient or an asymmetry that the structure's symmetry forbids. Where it makes a site's atoms differ, the largest is given. An NQR line leaves out the hyperfine field of that order, which would split it.", "The remaining notes are on the crystal's structure and ground state.", "r²SCAN+U can choose the wrong magnetic order, or give one to a crystal that really has none.", "With a U, an order of the d orbitals can distort a crystal far more than it really does."], "caution": "The crystal's structure or ground state is in some doubt; see the notes after the results.", "values": {"sites": {"Sr1": {"Vzz_1e21_V_per_m2": -2.33, "asymmetry": 0.38, "isotope": "87Sr", "quadrupole_coupling_size_MHz": 17.1, "highest_NQR_line_MHz": 2.82}, "Sr2": {"Vzz_1e21_V_per_m2": -1.43, "asymmetry": 0.65, "isotope": "87Sr", "quadrupole_coupling_size_MHz": 10.6, "highest_NQR_line_MHz": 1.7}, "Sr3": {"Vzz_1e21_V_per_m2": 2.47, "asymmetry": 0.06, "isotope": "87Sr", "quadrupole_coupling_size_MHz": 18.2, "highest_NQR_line_MHz": 3.04}, "Co1": {"Vzz_1e21_V_per_m2": 15.4, "asymmetry": 0.23, "Vzz_axis": "at 17° to its shortest bond (to O)", "isotope": "59Co", "quadrupole_coupling_size_MHz": 157, "highest_NQR_line_MHz": 33.4}, "Co2": {"Vzz_1e21_V_per_m2": 13.7, "asymmetry": 0.13, "Vzz_axis": "towards a neighbouring O", "isotope": "59Co", "quadrupole_coupling_size_MHz": 139, "highest_NQR_line_MHz": 29.8}, "Ru": {"Vzz_1e21_V_per_m2": 0.98, "asymmetry": 0.43, "isotope": "101Ru", "quadrupole_coupling_size_MHz": 10.9, "highest_NQR_line_MHz": 3.16}, "O1": {"Vzz_1e21_V_per_m2": 7.01, "asymmetry": 0.31, "isotope": "17O", "quadrupole_coupling_size_MHz": 4.34, "highest_NQR_line_MHz": 1.28}, "O2": {"Vzz_1e21_V_per_m2": 7.63, "asymmetry": 0.22, "isotope": "17O", "quadrupole_coupling_size_MHz": 4.72, "highest_NQR_line_MHz": 1.4}, "O3": {"Vzz_1e21_V_per_m2": 8.37, "asymmetry": 0.08, "isotope": "17O", "quadrupole_coupling_size_MHz": 5.18, "highest_NQR_line_MHz": 1.55}, "O4": {"Vzz_1e21_V_per_m2": 7.29, "asymmetry": 0.11, "isotope": "17O", "quadrupole_coupling_size_MHz": 4.51, "highest_NQR_line_MHz": 1.35}, "O5": {"Vzz_1e21_V_per_m2": 6.46, "asymmetry": 0.38, "isotope": "17O", "quadrupole_coupling_size_MHz": 4.0, "highest_NQR_line_MHz": 1.17}, "O6": {"Vzz_1e21_V_per_m2": 7.57, "asymmetry": 0.12, "isotope": "17O", "quadrupole_coupling_size_MHz": 4.68, "highest_NQR_line_MHz": 1.4}, "O7": {"Vzz_1e21_V_per_m2": 7.63, "asymmetry": 0.14, "isotope": "17O", "quadrupole_coupling_size_MHz": 4.72, "highest_NQR_line_MHz": 1.41}, "O8": {"Vzz_1e21_V_per_m2": 6.53, "asymmetry": 0.15, "isotope": "17O", "quadrupole_coupling_size_MHz": 4.05, "highest_NQR_line_MHz": 1.21}, "O9": {"Vzz_1e21_V_per_m2": 7.21, "asymmetry": 0.14, "isotope": "17O", "quadrupole_coupling_size_MHz": 4.46, "highest_NQR_line_MHz": 1.33}}}, "structure": {"cell": {"a": 5.495, "b": 5.537, "c": 6.772, "alpha": 89.12, "beta": 89.86, "gamma": 60.43}, "sites": [["Sr", "1a", 0, 0, 0], ["Sr", "1a", 0.3305, 0.3374, 0.6528], ["Sr", "1a", 0.663, 0.6672, 0.3269], ["Co", "1a", 0.3326, 0.3336, 0.1755], ["Co", "1a", 0.9978, 0.0001, 0.4798], ["Ru", "1a", 0.669, 0.6702, 0.8269], ["O", "1a", 0.0054, 0.4955, 0.9828], ["O", "1a", 0.1405, 0.1714, 0.3241], ["O", "1a", 0.1518, 0.6654, 0.3253], ["O", "1a", 0.3468, 0.8389, 0.6606], ["O", "1a", 0.5051, 0.9897, 0.9883], ["O", "1a", 0.5071, 0.505, 0.9888], ["O", "1a", 0.6491, 0.1584, 0.3239], ["O", "1a", 0.8232, 0.3566, 0.6593], ["O", "1a", 0.8388, 0.8448, 0.6704]], "relaxed_in": "r²SCAN+U (U = 2.3 eV on Co)", "starting_structure": "a calculated one from the Alexandria database"}, "ground_state": {"method": "r²SCAN+U", "program": "dft", "energy_above_hull_meV_per_atom": 26, "magnetic_order": "ferrimagnetic", "kind_of_order_is_decided_in_this_method": false}, "notes_on_the_results": {"notes": ["By Löwdin's projections, Co1's d orbitals hold 6.92 electrons, and dxy + dx²−y² − (dxz + dyz)/2 − dz² is +0.63, with z along the axis of Vzz; Co2's d orbitals hold 6.92 electrons, and dxy + dx²−y² − (dxz + dyz)/2 − dz² is +0.64, with z along the axis of Vzz. These counts move charge from anions to cations, so they compare only between sites with like neighbours, and to about 0.03 electron. A positive imbalance makes Vzz more positive, but uneven p orbitals, which aren't counted, often outweigh it.", "At Sr1, Sr2, Sr3, Ru, O1, O2, O3, O4, O5, O6, O7, O8 and O9, a coarser mesh of k-points may change the gradient by up to a quarter, or by 0.04 × 10²¹ V/m² where it is small.", "The remaining notes are on the crystal's structure and ground state.", "The crystal's structure is within 0.1 Å of space group C2.", "The crystal's relaxation began in space group P-3m1 with 15 atoms in the primitive cell, and didn't keep that symmetry.", "The magnetic order is undecided, since the lowest states are too close to rank with confidence.", "The electrons with a U may settle in several states, and this is the lowest that a search found in this cell.", "The ground state's Fermi level lies about 0.2 eV below a gap of about 0.4 eV, with 1 hole between them for every 15 atoms.", "The crystal comes out as a metal with its U, which suits insulators: a U favours moments, and an order of charges or orbitals that would open a gap can be missed.", "The ground state leaves out spin–orbit coupling, which is strong on Ru, and can change or remove the moments, and with them the order and any gap."]}, "run_times": {"this_property": ["r²SCAN+U single point with electric field gradients, 2 runs (15 atoms, spin-polarised): 3.2 min (540 k-points) and 7.3 min (1,152 k-points) on 16 vCPUs (AMD EPYC).", "r²SCAN+U single point (15 atoms, 486 k-points, spin-polarised): 4.5 min on 16 vCPUs (AMD EPYC).", "Together these used 4.0 vCPU-hours."]}}